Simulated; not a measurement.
{"formula": "AgAu", "space_group": "I4_1/amd", "property": "Mössbauer parameters", "of": {"nucleus": "197Au"}, "method": {"name": "r²SCAN", "program": "dft", "known_error": "Those of linear gold(I) were 11 to 38% too small, and those of square-planar gold(III) up to 1.9 mm/s off, most of all where the measured one is near zero."}, "notes": ["Spin–orbit coupling is left out, which can move the gradients at and beside Au. In our tests it moved some heavy elements' by next to nothing, and Bi's in Bi₂Se₃ by over half."], "structure": {"origin_choice": 2, "cell": {"a": 4.116, "c": 8.216}, "sites": [["Ag", "4a", 0, 0.75, 0.125], ["Au", "4b", 0, 0.25, 0.375]], "relaxed_in": "r²SCAN", "starting_structure": "a calculated one from the Alexandria database"}, "values": {"sites": {"Au": {"isomer_shift_mm_per_s": null, "quadrupole_splitting_mm_per_s": -0.23, "Vzz_1e21_V_per_m2": -2.19, "asymmetry": 0, "Vzz_axis": "along c"}}}, "ground_state": {"method": "r²SCAN", "program": "dft", "energy_above_hull_meV_per_atom": 0, "magnetic_order": "none"}, "notes_on_the_results": {"notes": ["The parameters are for atoms at rest. Velocities are for the γ ray of 77.3 keV. The splitting has the sign of eQVzz, for the ground level's tabulated quadrupole moment Q of +547 mb (Stone, IAEA, INDC(NDS)-0833, 2021).", "At Au the isomer shift comes out as +0.64 mm/s.", "By Löwdin's projections in the DFT code, Au's d orbitals hold 9.80 electrons, and dxy + dx²−y² − (dxz + dyz)/2 − dz² is +0.01, with z along the axis of Vzz. These counts move charge from anions to cations, so they compare only between sites with like neighbours, and to about 0.03 electron. A positive imbalance makes Vzz more positive, but uneven p orbitals, which aren't counted, often outweigh it.", "The isomer shift is against a source in Pt, from the density at the nucleus by a straight line that is fitted to the measured shifts of 12 sites. It misses those by nearly a fifth of their range, so the shift isn't given as a value.", "The remaining notes are on the crystal's structure and ground state.", "The crystal's relaxation began in space group Fddd with 4 atoms in the primitive cell, and ended within 0.03 Å of the higher symmetry of space group I4_1/amd."]}, "run_times": {"this_property": ["r²SCAN single point with electric field gradients (4 atoms, 16,000 k-points): 2.2 min on 4 vCPUs (Intel Xeon).", "r²SCAN single point with electric field gradients on a coarser k-mesh as a check (4 atoms, 5,488 k-points): 44 s on 4 vCPUs (Intel Xeon).", "r²SCAN single point (4 atoms, 3,200 k-points): 23 s on 4 vCPUs (AMD EPYC).", "Together these used 13 vCPU-minutes."]}}